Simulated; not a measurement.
{"property": "how strain changes a hop's barrier", "host": "θ-Al2O3", "formula": "Al2O3", "defect": "an interstitial H", "symbol": "H_i", "method": "Plane-wave PAW DFT, in a supercell of 190 sites with one k-point away from Γ, Gaussian smearing of 0.01 eV and no symmetry, at 0 K and without vibrations, dispersion or spin–orbit coupling. The starts are the lowest form and the highest saddle of the lowest path for long-range travel that a search with elastic bands had found in r²SCAN, without strain and with an older build. r²SCAN relaxed the atoms to 0.005 eV/Å without strain, and to 0.01 at each strain of the series. The saddle, to twice those forces, came from a minimum-mode search that tested its curvature and order once but not its ends, and was mostly followed by relaxations across that mode and our own Newton steps along it. HSE06 and PBEsol each moved the atoms again, without strain. Each method has its own lattice and elastic constants, and its cutoff's middle is 570 eV in r²SCAN, 510 eV in HSE06 and 510 eV in PBEsol. Each relaxed cell was searched for lower electronic states. A strained one starts from the unstrained structure and magnetic order, so another form may come lower under strain. Dipoles come from the stress less the perfect supercell's, averaged over the defect's own symmetry. Charged formation energies have Kumagai and Oba's correction, with r²SCAN's static permittivity and its slope in the strain. Their dipoles take the band edge's own slope, in place of the program's estimated offset. A barrier is a plain difference of energies.", "known_error": "This kind missed its check against measurements. The main methods missed five measured migration volumes, all small, by 93% of their mean size on average. Only one was in a host with a gap, germanium, where r²SCAN has the right sign but over twice the size. No saddle's anisotropy was checked. A migration volume can depend on the supercell's size, mostly in oxides and Ge. In r²SCAN a larger supercell changed 13 of 77 migration volumes by over 10% and 0.5 Å³, with a median of 19% among those. Ten of them were among the 32 in oxides, and two among the five in Ge.", "definitions": "Strain and stress are positive in tension. The conventional cell's a lies along x and its b in the plane of x and y, and tensors are listed as xx, yy, zz, yz, xz and xy. The elastic dipole is minus the formation energy's slope in the strain, with the atoms' chemical potentials fixed. The relaxation volume is that energy's slope in the pressure, where 1 Å³ is 6.24 meV/GPa. It's the crystal's change of volume at a fixed number of sites. An atom's listed neighbours are only its nearest, and may leave out bonds that are over about a tenth longer. A charged defect's values depend on where its electrons go, and have the Fermi level tied to the valence band's top unless they name the conduction band. Where a strain splits either edge, dipoles and slopes take its mean. The barrier is the saddle's energy over the lowest form's, which needn't lie beside it, and leaves out the defect's formation. The migration dipole is the saddle's less the mean over the lowest form's orientations, and a positive migration volume means that pressure raises the barrier. Under biaxial strain the crystal is a film on the named plane with a free face, and under uniaxial stress a bar along the named direction with free sides, both by linear elasticity.", "notes": ["This charge needn't be the stable one at a given Fermi level.", "Without strain, one such path runs only along one line, or any equivalent one, and the search found none as low that spreads further."], "host_crystal": {"space_group": "C2/m", "a_b_c_Å": {"r²SCAN": [11.809, 2.91, 5.621], "HSE06": [11.802, 2.908, 5.615], "PBEsol": [11.814, 2.919, 5.635]}, "β_in_r²SCAN_degrees": 104.1, "volume_per_atom_Å3": {"r²SCAN": 9.37, "HSE06": 9.35, "PBEsol": 9.42}, "bulk_modulus_GPa": {"r²SCAN": 203, "HSE06": 203, "PBEsol": 190}, "elastic_constants_in_r²SCAN_GPa": {"C11": 298, "C12": 123, "C13": 147, "C15": -30, "C22": 428, "C23": 71, "C25": 16, "C33": 444, "C35": 17, "C44": 83, "C46": 23, "C55": 113, "C66": 133}, "band_gap_eV": {"r²SCAN": 5.57, "HSE06": 6.6, "PBEsol": 4.55}, "gap_under_pressure_meV_per_GPa": {"r²SCAN": 44.9, "HSE06": 45.4, "PBEsol": 44.9}}, "lowest_form": {"charge": -1, "net_spin_μB": 0, "structure_in_r²SCAN": {"point_group_within_0.1_Å": "m", "in_words": "One H lies between the sites, with 2 Al at 1.61 Å.", "nearest_atoms_Å": ["H 0.00 0.00 0.00", "Al 0.93 1.29 0.28", "Al 0.93 -1.29 0.28"]}, "Bader_charges_and_volumes_in_r²SCAN": "H -0.81 e and 5.8 Å³; the perfect host's Al +2.59 e and 3.3 Å³; the perfect host's O -1.73 e and 13.4 Å³", "elastic_dipole_eV": {"r²SCAN": [9.6, 2.2, 9.7, 0.0, -2.8, 0.0], "HSE06": [9.3, 2.1, 9.7, 0.0, -2.9, 0.0], "PBEsol": [9.3, 2.4, 8.9, 0.0, -2.5, 0.0]}, "relaxation_volume_Å3": {"r²SCAN": 5.7, "HSE06": 5.6, "PBEsol": 5.9}, "relaxation_volume_with_the_Fermi_level_at_the_conduction_band_Å3": {"r²SCAN": -1.5, "HSE06": -1.7, "PBEsol": -1.3}}, "saddle": {"charge": -1, "net_spin_μB": 0, "structure_in_r²SCAN": {"point_group_within_0.1_Å": "1", "in_words": "One H lies between the sites, with 1 Al at 1.65 Å. One O has 3 Al at 1.81 to 1.86 Å, 1 H at 2.09 Å and 1 Al at 2.17 Å, and lies 0.74 Å from a site of O, which in the perfect crystal has 3 neighbours at a mean 1.83 Å. The host's other largest moves are O by 0.36 Å.", "nearest_atoms_Å": ["O -0.89 0.30 0.46", "H 0.89 -0.30 -0.46", "Al -0.45 0.20 -1.29", "Al -0.62 1.76 1.50", "Al -0.58 -1.23 1.46", "O 2.57 -1.31 -1.01", "Al -3.03 0.26 0.80"]}, "Bader_charges_and_volumes_in_r²SCAN": "H -0.75 e and 7.7 Å³; O -1.74 e and 11.9 Å³", "elastic_dipole_eV": {"r²SCAN": [4.5, 11.5, 10.6, 0.9, -9.0, -2.2], "HSE06": [4.1, 11.3, 10.5, 0.9, -8.9, -2.2], "PBEsol": [3.9, 10.8, 9.6, 1.1, -8.5, -2.0]}, "relaxation_volume_Å3": {"r²SCAN": 6.3, "HSE06": 6.0, "PBEsol": 5.8}, "relaxation_volume_with_the_Fermi_level_at_the_conduction_band_Å3": {"r²SCAN": -0.9, "HSE06": -1.2, "PBEsol": -1.4}}, "hop": {"largest_moves_between_its_ends": "H by (1.2, 1.4, 1.6) Å", "barrier_eV": {"r²SCAN": 1.33, "HSE06": 1.29, "PBEsol": 1.14}, "migration_dipole_eV": {"r²SCAN": [-5.1, 9.4, 0.8, 0.9, -6.2, -2.2], "HSE06": [-5.3, 9.2, 0.8, 0.9, -5.9, -2.2], "PBEsol": [-5.3, 8.3, 0.7, 1.1, -6.0, -2.0]}, "migration_volume_Å3": {"r²SCAN": 0.6, "HSE06": 0.4, "PBEsol": 0.0}, "slopes_of_the_barrier": {"meV_per_%_of_biaxial_strain": {"(0 0 1)": {"r²SCAN": -26, "HSE06": -24, "PBEsol": -11}}, "meV_per_%_of_strain_under_uniaxial_stress": {"[1 0 0]": {"r²SCAN": 99, "HSE06": 99, "PBEsol": 98}}}, "classical_rates_with_an_assumed_prefactor_of_1e13_per_s": {"at_400_°C": {"log10_of_hops_per_s": {"r²SCAN": 3.0, "HSE06": 3.3, "PBEsol": 4.4}, "factor_at_1_GPa_of_pressure": {"r²SCAN": 0.94, "HSE06": 0.95, "PBEsol": 1.0}, "range_of_the_methods_in_decades": 1.4}}}, "agreement_of_the_methods": "Each of the defect's volumes and slopes has 3 methods. Of the 7 that aren't close to zero, they differ on the sign of 1 (the migration volume), and their range is a median 21% of the largest size.", "series_in_r²SCAN": {"hydrostatic_pressure": {"volume_change_%": [-1.5, 0.0, 1.5], "pressure_GPa": [3.14, 0.0, -2.97], "lowest_form": {"mean_distance_from_H_to_its_2_nearest_Al_Å": [1.608, 1.614, 1.621]}, "saddle": {"mean_distance_from_H_to_its_1_nearest_Al_Å": [1.663, 1.649, 1.642]}, "barrier_eV": [1.341, 1.331, 1.319]}, "biaxial_strain_on_(0 0 1)": {"strain_%": [-2.0, -1.0, 0.0, 1.0, 2.0], "stress_GPa": [-8.51, -4.3, 0.0, 4.27, 8.45], "volume_change_per_unit_strain": 1.5, "lowest_form": {"mean_distance_from_H_to_its_2_nearest_Al_Å": [1.593, 1.604, 1.614, 1.625, 1.635]}, "saddle": {"mean_distance_from_H_to_its_1_nearest_Al_Å": [1.823, 1.686, 1.649, 1.642, 1.639]}, "barrier_eV": [1.369, 1.356, 1.331, 1.305, 1.282]}, "uniaxial_stress_along_[1 0 0]": {"strain_%": [-1.0, 0.0, 1.0], "stress_GPa": [-2.09, 0.0, 2.14], "volume_change_per_unit_strain": 0.45, "lowest_form": {"mean_distance_from_H_to_its_2_nearest_Al_Å": [1.616, 1.614, 1.614]}, "saddle": {"mean_distance_from_H_to_its_1_nearest_Al_Å": [1.668, 1.649, 1.644]}, "barrier_eV": [1.229, 1.331, 1.427]}}, "run_times": ["r²SCAN relaxation and search for lower states of the perfect supercell, in the DFT code (190 atoms): 121 s on 8 vCPUs (AMD EPYC).", "r²SCAN relaxation and search for lower states, in the DFT code (191 atoms): 94 s on 8 vCPUs (AMD EPYC).", "r²SCAN relaxations and searches for lower states under strain of the perfect supercell, in the DFT code, 3 runs (190 atoms): 175 to 450 s each on 8 vCPUs (AMD EPYC).", "r²SCAN relaxations and searches for lower states under strain, in the DFT code (191 atoms): 659 s on 8 vCPUs (AMD EPYC).", "r²SCAN saddle search and search for lower states, in the DFT code (191 atoms): 394 s on 8 vCPUs (AMD EPYC).", "r²SCAN saddle searches and searches for lower states under strain, in the DFT code (191 atoms): 1,120 s on 8 vCPUs (AMD EPYC).", "HSE06 relaxation and search for lower states of the perfect supercell, in the DFT code (190 atoms): 25 s on one H200.", "HSE06 relaxation and search for lower states, in the DFT code (191 atoms): 26 s on one H200.", "HSE06 saddle search and search for lower states, in the DFT code (191 atoms): 29 s on one H200.", "PBEsol relaxation and search for lower states of the perfect supercell, in the DFT code (190 atoms): 55 s on 8 vCPUs (AMD EPYC).", "PBEsol relaxation and search for lower states, in the DFT code (191 atoms): 59 s on 8 vCPUs (AMD EPYC).", "PBEsol saddle search and search for lower states, in the DFT code (191 atoms): 79 s on 8 vCPUs (AMD EPYC)."]}